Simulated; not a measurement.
{"formula": "Ta3Mo2Pd", "space_group": "P4/mmm", "property": "orbital make-up of the electronic states", "method": {"name": "r²SCAN, with Löwdin's projections of the states", "program": "our DFT code", "known_error": "In our tests on 61 crystals, our DFT code and VASP agreed within 0.05 eV on a centre and 1 point on a share nine times in ten, but another choice of orbitals often changes a share by 10 to 60% of itself, and typically moves a centre by 0.1 eV, or by 0.3 for an early metal's d and 0.7 for a metal's p."}, "notes": ["Our DFT code projects the states on free atoms' orbitals, made orthogonal by Löwdin's method, and our own script averages over energy, so counts and shares are approximate.", "A shell's centre is the mean energy of the middle 80% of its filled states, over all its element's atoms, and its marks are the means around their 10% and 90% points. Its count includes its share of the bonds, so a formally empty shell has one too.", "Energies are from the Fermi level, and states are counted down to −12 eV, or −17 for Ta 5d and Mo 4d. A shell may have gaps between its marks, so its centre is a mean and needn't be a level. Weight in a distant band can pull a mark far out, and the centre too.", "Densities of states are of both spins, and are converged to about 5%, except beside narrow peaks and in dips. Those at the Fermi level are averaged over about 0.1 eV, so beside a steep edge they take in its tail.", "The rest of the states lies in shells that aren't named, such as most elements' outer s, or in no orbital, as between the atoms. Most metals' empty p shells aren't projected on, so their neighbours' counts and shares take in part of that weight.", "These states are calculated without spin–orbit coupling, which would split Ta 5d."], "values": {"filled_shells": {"Ta 5d": {"electrons_per_atom": 3.8, "centre_eV": -2.52, "lower_mark_eV": -4.8, "upper_mark_eV": -0.7}, "Mo 4d": {"electrons_per_atom": 5.4, "centre_eV": -2.27, "lower_mark_eV": -4.3, "upper_mark_eV": -0.7}, "Pd 4d": {"electrons_per_atom": 9.1, "centre_eV": -4.2, "lower_mark_eV": -5.4, "upper_mark_eV": -2.1}}, "states_at_the_fermi_level_per_eV_per_atom": 0.71, "mean_states_per_eV_per_atom_in_ranges_from_the_fermi_level": {"−1.5 to 0 eV": 0.87, "−0.3 to 0 eV": 0.65, "0 to 0.3 eV": 0.9, "0 to 1.5 eV": 0.61}, "shares_at_the_fermi_level_percent": {"Ta 5d": 51, "Mo 4d": 24, "Pd 4d": 9, "the rest": 16}, "states_at_the_fermi_level_per_eV_per_atom_of_its_element": {"Ta 5d": 0.73, "Mo 4d": 0.51, "Pd 4d": 0.38}}, "structure": {"cell": {"a": 3.247, "c": 9.483}, "sites": [["Ta", "1a", 0, 0, 0], ["Ta", "2g", 0, 0, 0.3258], ["Mo", "2h", 0.5, 0.5, 0.1714], ["Pd", "1d", 0.5, 0.5, 0.5]], "relaxed_in": "r²SCAN", "starting_structure": "a calculated one from the Alexandria database"}, "ground_state": {"method": "r²SCAN", "program": "our DFT code", "energy_above_hull_meV_per_atom": 57, "magnetic_order": "none"}, "notes_on_the_results": {"notes": ["Within 1.5 eV of the Fermi level the density of states, per eV and atom and averaged over about 0.1 eV, is highest (1.30) at the lower end of that range. Within 1.5 eV of the Fermi level it is lowest (0.33) at +1.20 eV."]}, "run_times": {"this_property": ["Our DFT code, r²SCAN single point with density of states (6 atoms, 484 k-points, 2,800-point k-mesh for the density of states): 34 s on 4 vCPUs (AMD EPYC)."]}}